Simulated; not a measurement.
{"formula": "CuCrW2O8", "space_group": "C2/c", "property": "refractive index and optical absorption", "method": {"name": "r²SCAN+U by independent particles, moved to HSE06's gap, without excitons, local fields, phonons or spin–orbit coupling", "program": "dft", "known_error": "We have no test on magnets, and in our tests on 54 other crystals with direct gaps over 1.2 eV, it missed the refractive index measured below the gap by 3% on average."}, "notes": ["The onsets share the error of HSE06's gap. In our tests on 44 magnetic insulators of 3d metals, HSE06 missed the measured gap, mostly an edge of absorption, by 0.7 eV on average, and was usually too wide.", "Coordinates of k are in the reciprocal axes of the conventional cell.", "The remaining notes are on the crystal's structure and ground state.", "r²SCAN binds monovalent Cu in oxides too weakly against divalent Cu and the metal, by about 0.1 eV for each Cu atom in our test against measurement. So it makes Cu₂O unstable against CuO and Cu, though the real one is stable.", "In our tests on oxides, the gap in r²SCAN with a U missed measured ones by 0.5 eV on average, and was about as often too wide as too narrow.", "r²SCAN+U can choose the wrong magnetic order, or give one to a crystal that really has none."], "caution": "Some of these results are doubtful; see the notes after them.", "structure": {"cell": {"a": 9.244, "b": 11.368, "c": 4.923, "beta": 90.31}, "sites": [["Cu", "4e", 0, 0.1596, 0.25], ["Cr", "4e", 0, 0.6747, 0.25], ["W", "8f", 0.2489, 0.4106, 0.2572], ["O", "8f", 0.1178, 0.3189, 0.0846], ["O", "8f", 0.1228, 0.1947, 0.6076], ["O", "8f", 0.1354, 0.44, 0.5807], ["O", "8f", 0.145, 0.0486, 0.0563]], "relaxed_in": "r²SCAN+U (U = 1 eV on Cr and 3 eV on W)", "starting_structure": "a calculated one from the Alexandria database"}, "values": {"refractive_index_at_long_wavelengths": 2.76, "electronic_permittivity": 7.61, "refractive_index_at_589_nm": 3.53, "refractive_index_at_589_nm_by_polarisation": {"along b": 3.13, "at 17° from c": 3.47, "at 16° from a": 3.95}, "birefringence_at_long_wavelengths": 0.296, "birefringence_at_589_nm": 0.824, "abbe_number": null, "onset_of_direct_absorption_at_1_per_μm_eV": 1.76, "onset_above_band_gap_eV": 0.12, "onset_of_direct_absorption_at_10_per_μm_eV": 1.89, "direct_absorption_at_589_nm_per_μm": 15, "efficiency_of_an_ideal_solar_cell_0.5_μm_thick_by_direct_absorption_percent": 25.5}, "ground_state": {"method": "r²SCAN+U", "program": "dft", "energy_above_hull_meV_per_atom": 28, "magnetic_order": "antiferromagnetic"}, "notes_on_the_results": {"notes": ["Every transition is moved up by 0.89 eV, which makes the least direct gap 1.76 eV, as in HSE06. The band gap in HSE06 is 1.64 eV, and without phonons nothing is absorbed between the two.", "The transition across r²SCAN+U's least direct gap, at a point near k = (0.6, 0, 0.15), is weak: its Kane energy 2|p|²/m is 0.10 eV, as a mean over polarisations. No transition at that point up to 3.0 eV higher has a mean Kane energy of 1 eV.", "The polarisations' onsets lie close together: their spread, from where one reaches 1 per μm to where all do, is 0.07 eV.", "Up to 9 eV, the mean ε₂, smoothed by 0.1 eV, has peaks of 6.7 at 2.2 eV, 7.8 at 2.7 eV and 6.5 at 7.0 eV.", "Light of 589 nm lies above the direct gap, so the index there is the real part of a complex one, which we haven't tested and which can change fast with the wavelength. The mean index doesn't rise from 656 nm to 486, where it is 3.66 and 2.99, so it has no Abbe number.", "Sunlight (AM1.5G) offers 24.3 mA/cm² above the band gap of 1.64 eV, of which a film 500 nm thick on a mirror, with no reflection at its front, absorbs 20.6 by direct transitions. With only the radiative loss of a perfect absorber with that gap, a film's efficiency would be 25.5%. That is as uncertain as the absorption near the edge.", "The shift exceeds the gap that it corrects, so the strength of the absorption near the edge is uncertain. Where that absorption is strong, the index is uncertain too, even at long wavelengths. In a magnet one shift for all transitions is crude, and those within an ion's own shell, which colour many such crystals, are missing. If p, d or f levels of W form a band edge, spin–orbit coupling mixes them, which can brighten a weak or forbidden transition, though not one that parity forbids."]}, "run_times": {"this_property": ["HSE06 single point with band energies (24 atoms, 30 k-points, bands at 8 k-points, spin-polarised): 1.7 min on 16 vCPUs (AMD EPYC).", "r²SCAN+U single point with independent-particle optics (24 atoms, 168 k-points, 84-point k-mesh for the optics, 201 bands, k·p interpolation between the k-points, spin-polarised): 2.4 min on 16 vCPUs (AMD EPYC).", "r²SCAN+U single point with independent-particle optics (24 atoms, 168 k-points, 1 k-point for the optics, 60 empty bands, spin-polarised): 1.9 min on 16 vCPUs (AMD EPYC).", "Together these used 97 vCPU-minutes."]}}